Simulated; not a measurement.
{"formula": "Pd2RuSe2", "space_group": "Ibam", "property": "Bader charges", "method": {"name": "r²SCAN, with Bader's analysis of the density", "program": "our DFT code", "known_error": "In our tests on over 100 crystals, our DFT code's and VASP's mean charges of an element differed by 0.01 e in the median, and by about 0.3 e at most, in perchlorates, where our DFT code's match a calculation with all the electrons."}, "notes": ["A Bader charge is not an oxidation state: in a salt it's usually smaller, and in an alloy it also counts how the atoms share the space.", "Our own script averages the atoms' charges, and gives any maximum of the density on a bond between two like atoms of a non-metal or metalloid to those atoms.", "Electrons between the atoms, as in an electride, count as an atom's unless the density has a maximum there."], "values": {"mean_charges_e": {"Pd": 0.08, "Ru": 0.22, "Se": -0.19}, "mean_basin_volumes_Å3": {"Pd": 16.7, "Ru": 14.7, "Se": 18.4}}, "structure": {"cell": {"a": 5.989, "b": 10.552, "c": 5.381}, "sites": [["Pd", "8j", 0.1124, 0.3883, 0], ["Ru", "4a", 0, 0, 0.25], ["Se", "8j", 0.2099, 0.1487, 0]], "relaxed_in": "r²SCAN", "starting_structure": "a calculated one from the Alexandria database"}, "ground_state": {"method": "r²SCAN", "program": "our DFT code", "energy_above_hull_meV_per_atom": 57, "magnetic_order": "none"}, "run_times": {"this_property": ["Our DFT code, r²SCAN single point with Bader charges (10 atoms, 576 k-points): 64 s on 4 vCPUs (Intel Xeon)."]}}